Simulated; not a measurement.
{"formula": "Ca2BN2Br", "space_group": "R-3m", "property": "Bader charges", "method": {"name": "r²SCAN, with Bader's analysis of the density", "program": "our DFT code", "known_error": "In our tests on over 100 crystals, our DFT code's and VASP's mean charges of an element differed by 0.01 e in the median, and by about 0.3 e at most, in perchlorates, where our DFT code's match a calculation with all the electrons."}, "notes": ["A Bader charge is not an oxidation state: in a salt it's usually smaller, and in an alloy it also counts how the atoms share the space.", "Our own script averages the atoms' charges, and gives any maximum of the density on a bond between two like atoms of a non-metal or metalloid to those atoms.", "The remaining notes are on the crystal's structure and ground state.", "The gap in r²SCAN is typically 20 to 30% too narrow, by our tests."], "structure": {"cell": {"a": 3.858, "c": 25.866}, "sites": [["Ca", "6c", 0, 0, 0.2512], ["B", "3a", 0, 0, 0], ["N", "6c", 0, 0, 0.0518], ["Br", "3b", 0, 0, 0.5]], "relaxed_in": "r²SCAN", "starting_structure": "a calculated one, made by putting other elements into a structure from the Materials Project or the Crystallography Open Database and relaxing it with the learned potential PET-OMat"}, "values": {"mean_charges_e": {"Ca": 1.55, "B": 2.13, "N": -2.21, "Br": -0.82}, "mean_basin_volumes_Å3": {"Ca": 13.3, "B": 3.8, "N": 23.0, "Br": 34.6}}, "ground_state": {"method": "r²SCAN", "program": "our DFT code", "energy_above_hull_meV_per_atom": 0, "magnetic_order": "none"}, "run_times": {"this_property": ["Our DFT code, r²SCAN single point with Bader charges (6 atoms, 432 k-points): 9 s on 4 vCPUs (Intel Xeon)."]}}